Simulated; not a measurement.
{"formula": "CaBi2", "space_group": "Cmcm", "property": "phonon spectrum", "method": {"name": "harmonic phonons by finite displacements in r²SCAN+rVV10", "program": "The DFT code for the forces and phonopy 4.13 for the interpolation, with our own scripts for the force constants and sums", "known_error": "In our tests on crystals that r²SCAN makes metals without moments, the entropy at 298 K was typically 2% from the measured one and at worst 13% too low (13 crystals), the highest optical frequency at Γ, without any longitudinal shift, typically 4% and at worst 14% (14), and the zone's boundary wasn't tested."}, "notes": ["The force constants are from frozen waves at 13 distinct wavevectors, on a superlattice that is at least 13 Å across.", "The electrons are smeared by 0.15 eV, which weakens any anomaly that comes from the Fermi surface.", "The sums over the modes are given whether or not the crystal survives to each temperature, and leave out anharmonicity, thermal expansion and the electrons' part.", "The k-points can move a metal's low modes far: in our tests a denser mesh raised one by half in one metal, and made a large imaginary one real in another.", "An instability that the Fermi surface causes between the calculated wavevectors could be missed, as could a weak one to a uniform strain.", "The Debye temperature is that of a Debye spectrum with the same mean frequency, and can lie far from the usual one, which rests on the sound waves.", "The dispersion's lines are in the reciprocal axes of the conventional cell, and run from Γ up to the wave that doubles the primitive cell. A point with * is interpolated, which is least sure for the lowest branches, and can make a real mode imaginary.", "Wavevectors q are in the reciprocal axes of the conventional cell. After ≡ comes the shortest equivalent one.", "The vibrations are calculated without spin–orbit coupling, which can shift them with such heavy atoms."], "structure": {"cell": {"a": 4.734, "b": 17.195, "c": 4.503}, "sites": [["Ca", "4c", 0, 0.1003, 0.25], ["Bi", "4c", 0, 0.4359, 0.25], ["Bi", "4c", 0, 0.7418, 0.25]], "relaxed_in": "r²SCAN+rVV10", "starting_structure": "a measured one from the Crystallography Open Database"}, "values": {"has_imaginary_modes": false, "highest_frequency_cm-1": 173, "optical_frequencies_at_gamma_cm-1": [29, 34, 40, 50, 55, 64, 65, 76, 94, 130, 136, 145, 153, 167, 173], "frequencies_at_zone_boundary_cm-1": {"q = (1, 0, 0) ≡ (0, 1, 0)": [22, 22, 26, 28, 37, 43, 47, 53, 53, 66, 71, 101, 122, 137, 147, 157, 169, 172], "q = (1/2, 1/2, 0)": [26, 52, 53, 58, 70, 70, 71, 76, 81, 81, 88, 99, 122, 130, 132, 144, 158, 172], "q = (1/2, 1/2, 1/2)": [34, 34, 39, 39, 54, 54, 58, 58, 71, 71, 85, 85, 132, 132, 154, 154, 170, 170], "q = (1, 0, 1/2) ≡ (0, 1, 1/2)": [48, 48, 56, 56, 66, 66, 75, 75, 79, 79, 91, 91, 133, 133, 153, 153, 154, 154], "q = (0, 0, 1/2)": [48, 48, 53, 53, 63, 63, 76, 76, 79, 79, 96, 96, 129, 129, 155, 155, 155, 155]}, "dispersion_cm-1": {"(ζ, 0, 0)": {"ζ = 0": [0, 0, 0, 29, 34, 40, 50, 55, 64, 65, 76, 94, 130, 136, 145, 153, 167, 173], "ζ = 1/4*": [26, 35, 45, 49, 53, 56, 63, 68, 69, 69, 83, 96, 129, 131, 140, 146, 163, 172], "ζ = 1/2": [26, 53, 54, 56, 69, 71, 71, 76, 81, 81, 88, 99, 122, 130, 133, 144, 158, 172], "ζ = 3/4*": [27, 39, 39, 52, 53, 59, 62, 65, 68, 70, 78, 101, 125, 129, 140, 151, 164, 173], "ζ = 1": [22, 22, 26, 28, 37, 43, 47, 53, 53, 66, 71, 101, 122, 137, 147, 157, 169, 172]}, "(0, ζ, 0)": {"ζ = 0": [0, 0, 0, 29, 34, 40, 50, 55, 64, 65, 76, 94, 130, 136, 145, 153, 167, 173], "ζ = 1/4*": [7, 8, 13, 29, 33, 41, 50, 54, 63, 65, 76, 95, 129, 137, 146, 154, 167, 172], "ζ = 1/2": [13, 15, 24, 29, 32, 42, 49, 53, 59, 65, 74, 97, 127, 137, 146, 155, 168, 172], "ζ = 3/4*": [19, 20, 28, 29, 33, 43, 48, 53, 55, 66, 72, 100, 123, 137, 147, 156, 168, 172], "ζ = 1": [22, 22, 26, 28, 37, 43, 47, 53, 53, 66, 71, 101, 122, 137, 147, 157, 169, 172]}, "(0, 0, ζ)": {"ζ = 0": [0, 0, 0, 29, 34, 40, 50, 55, 64, 65, 76, 94, 130, 136, 145, 153, 167, 173], "ζ = 1/8*": [11, 18, 28, 37, 40, 45, 50, 57, 65, 67, 80, 92, 128, 135, 148, 153, 166, 169], "ζ = 1/4*": [22, 36, 49, 50, 53, 53, 57, 63, 65, 74, 88, 88, 128, 132, 153, 153, 162, 163], "ζ = 3/8*": [34, 51, 52, 54, 59, 66, 69, 71, 71, 79, 91, 95, 129, 130, 154, 155, 156, 158], "ζ = 1/2": [48, 48, 53, 53, 63, 63, 76, 76, 79, 79, 96, 96, 129, 129, 155, 155, 155, 155]}}, "density_of_states": {"bin_width_cm-1": 10, "percent_of_modes": [0, 1, 3, 7, 9, 14, 13, 10, 6, 5, 0, 0, 5, 7, 5, 6, 8, 2]}, "mean_frequency_cm-1": 90, "mean_frequency_by_element_cm-1": {"Ca": 140, "Bi": 65}, "debye_temperature_of_the_mean_frequency_K": 172, "widest_gap_cm-1": 20, "branch_groups": [{"branches": 12, "range_cm-1": [0, 101], "kinetic_energy_percent": {"Bi": 96}}, {"branches": 6, "range_cm-1": [121, 173], "kinetic_energy_percent": {"Ca": 91}}], "zero_point_energy_meV_per_atom": 16.7, "vibrational_free_energy_meV_per_atom": {"50 K": 15, "100 K": 5, "200 K": -28, "298 K": -74, "600 K": -259, "1000 K": -563}, "vibrational_entropy_J_per_K_mol_atoms": {"50 K": 11.0, "100 K": 23.9, "200 K": 39.7, "298 K": 49.4, "600 K": 66.6, "1000 K": 79.3}, "isochoric_heat_capacity_J_per_K_mol_atoms": {"50 K": 15.1, "100 K": 21.3, "200 K": 23.9, "298 K": 24.5, "600 K": 24.8, "1000 K": 24.9}, "isochoric_specific_heat_at_298_K_J_per_g_K": 0.16, "mean_on_site_force_constant_N_per_m": {"Ca": 48, "Bi": 59}, "rms_displacement_along_one_axis_at_298_K_Å": {"Ca": 0.124, "Bi": 0.118}, "rms_displacement_along_one_axis_at_0_K_Å": {"Ca": 0.058, "Bi": 0.038}, "rms_displacement_by_axis_at_298_K_Å": {"Ca": {"a": 0.119, "b": 0.127, "c": 0.127}, "Bi": {"a": 0.113, "b": 0.129, "c": 0.111}}}, "measured": ["Measured: Debye temperature 157 K (orthorhombic ZrSi2 type, single crystal, calorimetric, low-temperature specific heat in 500 Oe)."], "ground_state": {"method": "r²SCAN+rVV10", "program": "dft", "energy_above_hull_meV_per_atom": 0, "magnetic_order": "none"}, "notes_on_the_results": {"notes": ["The zone's boundary is listed only where a wave doubles the cell. The softest mode there has 94% of its kinetic energy on Bi, and moves the atoms mostly along a. Bi moves furthest.", "The remaining notes are on the crystal's structure and ground state.", "An estimate puts this formula's other structure higher. It rests on a stored DFT result in the DFT code's r²SCAN, shifted by a fit to the scale of the DFT code's r²SCAN+rVV10. Only the shift depends on a structure that a learned potential relaxed."]}, "run_times": {"this_property": ["r²SCAN+rVV10 single point (6 atoms, 512 k-points): 29 s on 4 vCPUs (AMD EPYC).", "r²SCAN+rVV10 single point, 57 runs: from 17 s (6 atoms, 512 k-points) to 6.0 min (48 atoms, 64 k-points) on 16 vCPUs (AMD EPYC), summing to 2.1 h.", "phonopy, phonon spectrum and thermal properties from given force constants (6 atoms): 2 s on 4 vCPUs (Intel Xeon).", "phonopy, phonon density of states from given force constants (6 atoms): 1 s on 4 vCPUs (Intel Xeon).", "phonopy, phonon dispersion from given force constants (6 atoms): 2 s on 4 vCPUs (Intel Xeon).", "Together these used 34 vCPU-hours."]}}